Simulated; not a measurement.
{"formula": "Rb4MnS4", "space_group": "P4_2/nmc", "property": "band gap", "method": {"name": "HSE06, without phonons or spin–orbit coupling", "program": "dft", "known_error": "In our tests on 44 magnetic insulators of 3d metals, HSE06 missed the measured gap, mostly an edge of absorption, by 0.7 eV on average, and was usually too wide."}, "notes": ["The least direct gap is taken within one spin.", "HSE06's band edges were sought on its k-mesh, at points where the ground state's bands lie at or near their edges, and where its own levels pointed to a narrower gap. So a place that symmetry doesn't fix is usually taken from those bands, and is only rough.", "HSE06 can hold up moments and open a false gap in a compound that is really a metal, as many with one d electron or a mixed valence are.", "Coordinates of k are in the reciprocal axes of the conventional cell.", "The remaining notes are on the crystal's structure and ground state.", "r²SCAN+rVV10 can give a metal moments that are too large, or that the real one lacks, and can choose the wrong order."], "caution": "The crystal's structure or ground state is in some doubt; see the notes after the results.", "structure": {"origin_choice": 2, "cell": {"a": 9.121, "c": 6.796}, "sites": [["Rb", "8g", 0.25, 0.027, 0.598], ["Mn", "2a", 0.75, 0.25, 0.75], ["S", "8g", 0.25, 0.544, 0.0818]], "relaxed_in": "r²SCAN+rVV10", "starting_structure": "a calculated one from the Alexandria database"}, "values": {"band_gap_eV": 0.74, "gap_type": "indirect", "valence_top_at": "Γ", "conduction_bottom_at": "near k = (0.45, 0, 0.49)", "least_direct_gap_eV": 0.82, "least_direct_gap_at": "Γ"}, "ground_state": {"method": "r²SCAN+rVV10", "program": "dft", "energy_above_hull_meV_per_atom": 54, "band_gap_eV": 0.0, "magnetic_order": "ferromagnetic", "kind_of_order_is_decided_in_this_method": false}, "notes_on_the_results": {"notes": ["Both edges belong to the majority spin.", "The structure was relaxed as a metal's, since r²SCAN+rVV10 leaves it no gap.", "The remaining notes are on the crystal's structure and ground state.", "The magnetic order is undecided, since the lowest states are too close to rank with confidence.", "A distortion to a lower symmetry strains the crystal by up to 2.2% and shifts atoms by up to 0.08 Å, which is averaged out in the structure that is given.", "The ground state's bands, in r²SCAN+rVV10, touch or overlap only slightly, and that functional can close a real gap."]}, "run_times": {"this_property": ["HSE06 single point with band energies, 3 runs (18 atoms, 36 k-points, spin-polarised): from 57 s to 63 s (both of those: bands at 8 k-points) on 32 vCPUs (Intel Xeon), summing to 3.0 min.", "PBEsol+U single point, 2 runs (18 atoms, 8 k-points, spin-polarised): 14 to 18 s each on 4 vCPUs (Intel Xeon).", "PBEsol+U search for the lowest filling of the orbitals (18 atoms, 8 k-points, spin-polarised, light settings): 13 s on 4 vCPUs (Intel Xeon).", "Together these used 1.7 vCPU-hours."]}}